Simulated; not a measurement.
{"formula": "InGaAs2", "space_group": "P-4m2", "property": "refractive index and optical absorption", "method": {"name": "r²SCAN+rVV10 by independent particles, moved to HSE06's gap, without excitons, local fields, phonons or spin–orbit coupling", "program": "dft", "known_error": "In our tests on 54 crystals with direct gaps over 1.2 eV, it missed the refractive index measured below the gap by 3% on average, while Abbe numbers were about a quarter too high, and absorption near the edge was often only half the measured."}, "caution": "Some of these results are doubtful; see the notes after them.", "structure": {"cell": {"a": 4.136, "c": 5.898}, "sites": [["In", "1a", 0, 0, 0], ["Ga", "1c", 0.5, 0.5, 0.5], ["As", "2g", 0, 0.5, 0.2702]], "relaxed_in": "r²SCAN+rVV10", "starting_structure": "a calculated one from the Materials Project"}, "values": {"refractive_index_at_long_wavelengths": 3.39, "electronic_permittivity": 11.5, "refractive_index_at_589_nm": 3.87, "refractive_index_at_589_nm_by_polarisation": {"across c": 3.86, "along c": 3.89}, "birefringence_at_long_wavelengths": 0.016, "birefringence_at_589_nm": 0.026, "abbe_number": null, "onset_of_direct_absorption_at_1_per_μm_eV": 0.81, "onset_above_band_gap_eV": 0.11, "onset_of_direct_absorption_at_10_per_μm_eV": 2.21, "direct_absorption_at_589_nm_per_μm": 8.2, "efficiency_of_an_ideal_solar_cell_0.5_μm_thick_by_direct_absorption_percent": 21.4}, "ground_state": {"method": "r²SCAN+rVV10", "program": "dft", "energy_above_hull_meV_per_atom": 23, "magnetic_order": "none"}, "notes_on_the_results": {"notes": ["Every transition is moved up by 0.35 eV, which makes the least direct gap 0.71 eV, as in HSE06. That is also its band gap.", "The transition across r²SCAN+rVV10's least direct gap, at Γ, is allowed: its Kane energy 2|p|²/m is 9.74 eV, as a mean over polarisations (15 across c and 0.00 along c). That is summed over the 2 transitions within about 0.03 eV of the lowest.", "Some polarisation reaches 1 per μm at 0.77 eV, and at 0.98 eV all of them do, a spread of 0.21 eV. By axis, it is first reached at 0.77 eV across c and 0.98 eV along c.", "Up to 8 eV, the mean ε₂, smoothed, has a peak of 25 at 4.7 eV.", "Light of 589 nm lies above the direct gap, so the index there is the real part of a complex one, which we haven't tested and which can change fast with the wavelength. The mean index rises by 0.4689 from 656 to 486 nm, for an Abbe number of 6.1, which doesn't count, since the crystal absorbs at or near those wavelengths.", "Sunlight (AM1.5G) offers 60.3 mA/cm² above the band gap of 0.71 eV, of which a film 500 nm thick on a mirror, with no reflection at its front, absorbs 54.2. With only the radiative loss of a perfect absorber with that gap, a film's efficiency would be 21.4%. That is as uncertain as the absorption near the edge.", "The shift exceeds the gap that it corrects, so the strength of the absorption near the edge is uncertain.", "Spin–orbit coupling, which is left out, narrows the least direct gap by 0.13 eV, and may move the onsets by as much.", "The onsets share the error of HSE06's gap. In our tests on 27 semiconductors to which it gave under 1 eV, HSE06 missed the measured gap by 0.2 eV on average.", "The remaining notes are on the crystal's structure and ground state.", "Another structure of this formula, one from Alexandria in space group I-42d, lies 15 meV per atom below the crystal.", "In r²SCAN+rVV10, a gap as narrow as this crystal's is often half the real one, or less."]}, "run_times": {"this_property": ["HSE06 single point with band energies (4 atoms, 245 k-points, bands at 1 k-point): 12 s on 16 vCPUs (AMD EPYC).", "r²SCAN+rVV10 single point with independent-particle optics, 2 runs (4 atoms, 288 k-points): 9 s (1 k-point for the optics, 6 empty bands) and 68 s (20 empty bands) on 4 vCPUs (AMD EPYC).", "Together these used 8.3 vCPU-minutes."]}}